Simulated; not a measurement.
{"formula": "SrScIn", "space_group": "P4/nmm", "property": "optical response and colour of a metal", "method": {"name": "r²SCAN", "program": "dft", "known_error": "In our tests on 21 metals, its reflectance near 633 nm missed the measured one by 4 percentage points in the median, but by 19 to 28 in copper, TiN and AuAl₂, and in an earlier test by 38 in VN."}, "notes": ["The spectrum is that of independent particles, without local fields or spin–orbit coupling. The free electrons' damping isn't calculated, but taken as 0.1 eV. The transitions between bands are smeared by 0.1 eV, and their lifetimes, which would smooth peaks and dips, are left out.", "A reflectance is a flat surface's at normal incidence, and the colour is that of its mirror reflection in daylight. They and ε are means over polarisations. The film is free-standing and has that mean ε, and the sunlight is AM1.5G. The sphere is far smaller than the wavelength, and a value for a range is a mean over photon energy. The dip is the lowest clear local minimum from 390 to 750 nm, and its place is only rough."], "caution": "Some of these results are doubtful; see the notes after them.", "values": {"unscreened_plasma_energy_of_free_electrons_eV": null, "polarisation_of_plasmon_and_onset": "none, as they are those of the mean ε", "lowest_plasmon_eV": null, "interband_onset_eV": null, "reflectance_percent": {"450 nm": 50, "550 nm": 45, "633 nm": 47, "650 nm": 47}, "permittivity_at_633_nm": {"ε1": 2.5, "ε2": 16}, "dip_in_reflectance": {"wavelength_nm": 720, "reflectance_percent": 44}, "interband_ε2": {"0.5 eV": 19, "0.75 eV": 23, "1 eV": 31, "1.25 eV": 19, "1.5 eV": 18, "2 eV": 15, "3 eV": 8.5, "5 eV": 5.7}, "colour_CIELAB": {"L*": 74, "a*": -1, "b*": -3, "C*": 3}, "sunlight_absorbed_by_an_opaque_piece_percent": 52, "daylight_through_a_10_nm_film_percent": 31, "width_of_hyperbolic_range_eV": 0.0, "absorption_of_a_small_sphere_in_water_um2_per_um3": {"400 to 700 nm": 21, "700 to 1350 nm": 6.2}, "mean_interband_ε2_from_800_to_2500_nm": 23}, "structure": {"origin_choice": 2, "cell": {"a": 5.038, "c": 7.657}, "sites": [["Sr", "2c", 0.25, 0.25, 0.3495], ["Sc", "2a", 0.75, 0.25, 0], ["In", "2c", 0.25, 0.25, 0.7951]], "relaxed_in": "r²SCAN", "starting_structure": "a calculated one from the Alexandria database"}, "ground_state": {"method": "r²SCAN", "program": "dft", "energy_above_hull_meV_per_atom": 21, "magnetic_order": "none"}, "notes_on_the_results": {"notes": ["In this method it is a semimetal, whose few free carriers depend on how the Fermi level is smeared. Their plasma energy comes out about 0.6 eV, which is too rough to count as a value, and the plasmon gets none either.", "Up to 8 eV, the mean ε₂ of the transitions between bands has local peaks of 31 at 1.0 eV and 6.6 at 4.4 eV. It is already over 1 at 0.3 eV, the lowest energy that is looked at, so no onset is given.", "At 633 nm, depending on the polarisation, it reflects 50% across c and 41% along c, a contrast of 10 points by the unrounded values.", "Between 0.5 and 5 eV, a small sphere of it in water absorbs with its most prominent peak at 4.72 eV, where its cross-section for each volume is 80 μm² per μm³ and ε is −0.74 + 3.5i. The sphere's plasmon needs ε₁ near −3.5 and a small ε₂.", "From 2.33 eV to 3.08 eV, ε₁ is negative for one polarisation and positive for another, and that is the widest of several such stretches. But to count as hyperbolic it has to be larger in size than ε₂ in both, and no such range is 0.05 eV wide. Within that stretch it comes nearest at 2.69 eV, where ε is −4.1 + 9.7i across c and 5.6 + 13i along c.", "The remaining notes are on the crystal's structure and ground state.", "The ground state's bands, in r²SCAN, touch or overlap only slightly, and that functional can close a real gap."]}, "run_times": {"this_property": ["r²SCAN single point with independent-particle optics (6 atoms, 294 k-points, 147-point k-mesh for the optics, 108 bands, k·p interpolation between the k-points): 37 s on 4 vCPUs (AMD EPYC)."]}}